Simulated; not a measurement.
{"title": "A matched pair for the selective deposition of HfO₂: HfCp(NMe₂)₃, with CF₃COOH as the inhibitor, on Cu(111) and on SiO₂", "precursor": "HfCp(NMe₂)₃ [(cyclopentadienyl)tris(dimethylamido)hafnium]", "inhibitor": "CF₃COOH [trifluoroacetic acid]", "co-reactant": "H₂O [water]", "series": ["Selective deposition: HfCp(NMe₂)₃ [(cyclopentadienyl)tris(dimethylamido)hafnium], after each inhibitor, on two surfaces. The first is bare Cu(111), and the second is amorphous SiO₂ with 4.1 OH per nm²"], "method": "Plane-wave PAW DFT, on periodic slabs. Learned potentials quenched any glass and proposed the poses and paths, and r²SCAN+rVV10 refined the lowest, so it gives the structures, bond lengths and charges. The other functionals' energies are single points on those structures, with hybrids only where the slab has a gap. A lower pose or path may exist, and only a few sorts of first reaction were searched. On a layer those were up to three sorts at what is left of the surface, and one attack on the inhibitor.", "known_errors": "Such calculations failed our test of whether they predict a measured selectivity. A kinetic rule, which we fixed beforehand, turned their energies into a call of growth on one surface, on the other, or with no selectivity. It was right for 22 of 50 published cases (44%), where always saying “no selectivity” is right for 25. Of the 25 selective cases it got 6 and had 3 backwards, and it called 9 of the other 25 selective. Where all the functionals agreed it was right for 19 of 38. On 24 further cases it got 11, as does that same guess. This tests the slabs, the energies and that rule together, and says nothing of any one energy's accuracy. The simpler comparisons of rates that are given here weren't tested themselves, and neither they nor the methods' agreement should be read as a forecast of whether or where a film grows. Each surface is one small, ideal patch, which is taken to stay as it is. A rate is that of the most reactive site that was found, however scarce, so a face with few such sites can seem as reactive as one with many. Steps, grain boundaries, dirt, later reactions, the precursor's decomposition in the gas and the growth of nuclei are left out, so a ratio of first steps' rates isn't a film's selectivity. This method's transition states missed our check against measurements: r²SCAN+rVV10 put 18 of 19, mostly of small molecules on silicon and metals, lower against the gas than experiments do, and was off by 0.38 eV on average (76% of their mean size, or 3.7 decades in a rate at 250 °C), and rev-vdW-DF2 by 0.30 eV (59%). A second check judged r²SCAN+rVV10's mean errors by pass marks that we fixed beforehand. Its measurements are mostly of small molecules, and its desorptions mostly of weakly bound ones, near 200 K. The 55 free-energy barriers to desorption from metals were 22% off, mostly too high, which passes, but is no better than guessing one value for all (rev-vdW-DF2 was 30% off, mostly too low, and misses). Without Au and Ag r²SCAN+rVV10's error is 32%, which would miss. The 31 on bare oxides and graphite were 18% off, which passes (rev-vdW-DF2 was 29% off, and misses). The 20 prefactors of desorption were 1.5 decades off, mostly too high, which only just passes, but is no better than guessing one value for all. The 16 free-energy barriers to a first reaction on metals were 26% off, mostly too low, which misses (rev-vdW-DF2 was 26% off, mostly too low, and misses). The 14 free-energy barriers to a layer's decomposition on metals were 51% off, mostly too high, which misses, and is no better than guessing one value for all (rev-vdW-DF2 was 50% off, and misses). The worst was four times too high, in a perfect layer that left its fragments no free site, and 3 more layers gave no value. The 10 chances that a precursor reacts at a collision were 4.2 decades off, too high in 8, which misses, and is no better than guessing one value for all (rev-vdW-DF2 was 4.0 decades off, too high in 8, and misses). About half of those references are our estimates from the dose that saturates a face, whereas the calculation is for its best site. The 12 chances that H₂ or CH₄ reacts at a collision with a metal were 1.6 decades off, too high in 12, which passes (rev-vdW-DF2 was 1.0 decades off, too high in 10, and passes). The 43 full layers' densities were 27% off, which misses. On metals the outcome was right for 42 of 43 molecules that react on heating, and 18 of 27 that leave whole, which misses. Another 5 of its slowest cases hadn't ended. No rate was checked for a precursor of Mo, Ru or Hf, on a native oxide, or for any precursor on a layer. The SiO₂ slab isn't in its lowest form. The values here count from the slab as it was prepared, unless they say otherwise.", "definitions": "Energies are electronic ones, in eV, with no zero-point term. A binding energy, a top and a reaction energy count from the surface and the molecule apart, and are negative where they lie lower. A reaction's top is its highest saddle, or what stands in for one, and its products may lie higher still. Its barrier is that top above the whole molecule's bound state, as it's given. No barrier was searched between that state and the gas or a path's start, so the desorption barrier is taken as the binding's size. A reaction's values are those of the site where its path was followed, and its product may lie lower at another. A table of the fastest reaction's rates takes each method's own fastest at each temperature. But on a layer each reaction's way in from the gas was followed too, and gives the top where it's the harder step. A layer's loss counts from the intact layer, with any co-reactant apart. It's that of one of the better-held molecules, so a weaker one may go sooner, and the last ones later. A method that has no value for it is given r²SCAN+rVV10's in the fates. Those and the uptakes are a freshly dosed layer's, before any co-reactant. A star marks what is bound to the surface, and ·H a molecule or ligand that has taken up a hydrogen.", "rates": {"about": "Rates are by transition-state theory, from each named method's energies on r²SCAN+rVV10's structures, with a value for each temperature. The spread is the range of the methods' logarithms. rev-vdW-DF2 and optB88-vdW are close kin, so their agreement shows little. Gases are ideal, with their translation, rigid rotation, symmetry number and spin. Calculated vibrations are r²SCAN+rVV10's harmonic ones, of the whole molecule and of the surface's light atoms that it engages. A small imaginary one counts as real, and any under 50 cm⁻¹ is raised to that. Estimated vibrations come from a rule of ours, which turns a gas's rigid motions into soft vibrations and is fitted to calculated ones, so their prefactors are only typical ones. On 919 calculated states, most of them outside that fit, it misses the free energy's thermal part by 12% on average (about 13-fold in a rate at 280 °C), and by far more with bulky ligands, so it's shifted to match a like calculated state where there is one. For a bulky precursor that is bonded or reacting on an insulator's layer, that shift instead comes from fits of ours to how tightly its structure is held, made on about 4,000 calculated states. With each face left out in turn, they miss those states' thermal part by 5% on average (about threefold in a rate at 250 °C). They're less sure in the most crowded states, and at a top that is no saddle. On a conductor's layer the same fits are used, and are less sure, since they were made on insulators. They're corrected there by half of their mean miss on the clean face, for that precursor or else for others. Every site is taken to cover 0.2 nm², to match the calculated one, to ignore its neighbours and to trap each molecule that strikes it while it's empty. Desorption follows from that by detailed balance. “At once” marks a constant over kT/h, about 10¹³ s⁻¹, where this theory fails and no spread is given. A reaction's rate is how fast an unreacted site is converted for good, if that were its only reaction. A product can fall back until its by-product leaves, or until a further step uses it up, which is assumed to take a second. Only the time that a site spends unreacted is counted, so a rate can exceed that step's. A layer's group that leaves as a molecule counts as lost only once it's in the gas. An H atom that splits off an arriving molecule on a metal is assumed not to return. The rate includes the wait for a molecule, so it can't exceed the collisions, and methods that all reach that limit may still differ on the barrier. Tunnelling, other conformers and a weakly bound molecule's free gliding are left out, so the spread isn't the whole error. These are single steps on an ideal face, and not rates of growth.", "celsius": [150, 250, 350], "pressures_Pa": {"precursor": 10, "inhibitor": 100, "co-reactant": 100}}, "surfaces": {"Cu(111)": {"is": "bare Cu(111)", "work_function_eV": {"r²SCAN+rVV10": 4.93}}, "SiO₂": {"is": "amorphous SiO₂ with 4.1 OH per nm²", "note": "This is one patch of 1.5 nm² of one glass, whose sites differ from each other and from other patches'. It has strained small rings, and hollows about 5 Å deep.", "slab's_band_edges_from_the_vacuum_eV": {"r²SCAN+rVV10": {"highest_filled": -8.15, "lowest_empty": -1.93}, "HSE06-D3(BJ)": {"highest_filled": -9.09, "lowest_empty": -1.75}}}}, "precursor_on_the_clean_surfaces": {"Cu(111)": {"cell": "0.88 nm², 64 atoms before the gas, 4×4 k-points and 510 eV", "doubts": ["Some of these results are doubtful; see the notes after them."], "whole_molecule": {"held_by": "3 bonds between its N and the face's Cu and 3 bonds between its Hf and the face's Cu", "shortest_distances_Å": {"its N to the face's Cu": 2.24, "its Hf to the face's Cu": 3.09}, "its_most_stretched_bond": "Hf–N, by 4%", "bader_charge_of_the_bound_molecule_e": 0.0, "binding_energy_eV": {"r²SCAN+rVV10": -1.37, "rev-vdW-DF2": -0.8, "optB88-vdW": -1.01, "spread": "0.57 eV (42%)"}, "vibrations": "calculated", "desorption": {"log10_prefactor_per_second_at_250_C": 21.4, "log10_rate_constant_per_second": {"r²SCAN+rVV10": [5.9, 8.9, 10.8], "rev-vdW-DF2": [12.6, "at once", "at once"], "optB88-vdW": [10.1, 12.3, "at once"], "spread": [6.7, null, null]}}}, "fastest_reaction_by_r²SCAN+rVV10_at_250_C": {"equation": "HfCp(NMe₂)₃ → C₁₁H₂₂HfN₃* + H*, by C–H scission", "doubts": ["Some of these results are doubtful; see the notes after them."], "sort": "scission of one of its C–H bonds", "lengths_at_its_top_Å": {"C–H, parting": 1.83}, "bader_charge_of_the_gas's_atoms_at_its_end_e": 0.03, "reaction_energy_eV": {"r²SCAN+rVV10": -0.87, "rev-vdW-DF2": -0.5, "optB88-vdW": -0.7, "spread": "0.37 eV (43%)"}, "vibrations": "calculated", "log10_prefactor_per_second_at_250_C": 15.0, "notes_on_the_results": {"doubts": ["By r²SCAN+rVV10 at 250 °C its H could return within a second, so its rate holds only if that H is carried off."]}}, "other_reactions": [{"equation": "HfCp(NMe₂)₃ → Hf(C₅H₅)(NMe₂)₂* + NMe₂*", "doubts": ["Some of these results are doubtful; see the notes after them."], "r²SCAN+rVV10": {"reaction_energy_eV": -1.3}, "notes_on_the_results": {"doubts": ["At 250 °C its product mostly falls back.", "On its path the molecule comes near its periodic image, so the values include that contact."]}}, {"equation": "HfCp(NMe₂)₃ → Hf(NMe₂)₃* + C₅H₅*", "doubts": ["Some of these results are doubtful; see the notes after them."], "r²SCAN+rVV10": {"reaction_energy_eV": -1.75}, "notes_on_the_results": {"doubts": ["Another proposed path, which might be lower, came to nothing in DFT.", "On its path the molecule comes near its periodic image, so the values include that contact.", "Its reaction energy is that of a lower form of the product, to which no way was calculated."]}}], "notes_on_the_results": {"doubts": ["The bound molecule comes within 2.3 Å of its periodic image, so its energy includes that contact."]}}, "SiO₂": {"cell": "1.45 nm², 101 atoms before the gas, 1×1 k-points and 540 eV", "doubts": ["Some of these results are doubtful; see the notes after them."], "whole_molecule": {"held_by": "1 hydrogen bond between its N and the face's H", "shortest_distances_Å": {"its N to the face's H": 1.6}, "its_most_stretched_bond": "Hf–N, by 5%", "bader_charge_of_the_bound_molecule_e": 0.15, "binding_energy_eV": {"r²SCAN+rVV10": -1.3, "rev-vdW-DF2": -1.15, "optB88-vdW": -1.51, "HSE06-D3(BJ)": -1.37, "ωB97M-V": -1.32, "spread": "0.36 eV (28%)"}, "vibrations": "calculated", "desorption": {"log10_prefactor_per_second_at_250_C": 20.6, "log10_rate_constant_per_second": {"r²SCAN+rVV10": [6.2, 9.0, 10.9], "rev-vdW-DF2": [8.0, 10.4, 12.0], "optB88-vdW": [3.7, 6.9, 9.1], "HSE06-D3(BJ)": [5.4, 8.3, 10.3], "ωB97M-V": [6.0, 8.8, 10.7], "spread": [4.3, 3.5, 2.9]}}}, "fastest_reaction_by_r²SCAN+rVV10_at_250_C": {"equation": "O–H* + HfCp(NMe₂)₃ → O–Hf(C₅H₅)(NMe₂)₂* + HNMe₂", "sort": "exchange of its NMe₂ with the face's O–H", "lengths_at_its_top_Å": {"O–H, parting": 1.85, "H–N, forming": 1.02, "Hf–O, forming": 2.92}, "reaction_energy_with_the_by_product_in_the_gas_eV": {"r²SCAN+rVV10": -1.74, "rev-vdW-DF2": -1.66, "optB88-vdW": -1.95, "HSE06-D3(BJ)": -1.9, "ωB97M-V": -1.85, "spread": "0.29 eV (17%)"}, "desorption_barrier_of_the_by_product_eV": {"r²SCAN+rVV10": 0.58, "rev-vdW-DF2": 0.46, "optB88-vdW": 0.57, "HSE06-D3(BJ)": 0.44, "ωB97M-V": 0.62, "spread": "0.18 eV (31%)"}, "vibrations": "calculated"}, "other_reactions": [{"equation": "O–H* + HfCp(NMe₂)₃ → O–Hf(NMe₂)₃* + CpH", "doubts": ["Some of these results are doubtful; see the notes after them."], "r²SCAN+rVV10": {"reaction_energy_with_the_by_product_in_the_gas_eV": -0.67}, "notes_on_the_results": {"doubts": ["Another proposed path, which might be lower, came to nothing in DFT."]}}], "notes_on_the_results": {"doubts": ["One of its paths starts from a minimum at about -1.8 eV in r²SCAN+rVV10, which lies below the bound molecule but wasn't counted as whole. A molecule that settles there is held more firmly, and may face higher barriers, than is given."]}}}, "inhibitor_on_the_clean_surfaces": {"Cu(111)": {"cell": "0.88 nm², 64 atoms before the gas, 4×4 k-points and 570 eV", "whole_molecule": {"held_by": "1 bond between its O and the face's Cu", "shortest_distances_Å": {"its O to the face's Cu": 2.14}, "its_most_stretched_bond": "O–H, by 3%", "bader_charge_of_the_bound_molecule_e": -0.07, "binding_energy_eV": {"r²SCAN+rVV10": -0.59, "rev-vdW-DF2": -0.4, "optB88-vdW": -0.46, "spread": "0.19 eV (32%)"}, "vibrations": "calculated", "desorption": {"log10_prefactor_per_second_at_250_C": 16.8, "log10_rate_constant_per_second": {"r²SCAN+rVV10": [10.7, 11.9, 12.7], "rev-vdW-DF2": ["at once", "at once", "at once"], "optB88-vdW": [12.2, "at once", "at once"]}}}, "fastest_reaction_by_r²SCAN+rVV10_at_250_C": {"equation": "CF₃COOH → O₂CCF₃* + H*", "doubts": ["Some of these results are doubtful; see the notes after them."], "sort": "scission of its O–H bond", "lengths_at_its_top_Å": {"O–H, parting": 1.45}, "bader_charge_of_the_gas's_atoms_at_its_end_e": -1.01, "vibrations": "calculated", "log10_prefactor_per_second_at_250_C": 13.0, "notes_on_the_results": {"doubts": ["By r²SCAN+rVV10 at 250 °C its H could return within a second, so its rate holds only if that H is carried off."]}}}, "SiO₂": {"cell": "1.45 nm², 101 atoms before the gas, 1×1 k-points and 570 eV", "whole_molecule": {"held_by": "1 hydrogen bond between its H and the face's O and 1 hydrogen bond between its O and the face's H", "shortest_distances_Å": {"its H to the face's O": 1.69, "its O to the face's H": 1.75}, "its_most_stretched_bond": "O–H, by 3%", "bader_charge_of_the_bound_molecule_e": -0.03, "binding_energy_eV": {"r²SCAN+rVV10": -1.03, "rev-vdW-DF2": -0.92, "optB88-vdW": -1.11, "HSE06-D3(BJ)": -0.98, "ωB97M-V": -0.98, "spread": "0.19 eV (18%)"}, "vibrations": "calculated", "desorption": {"log10_prefactor_per_second_at_250_C": 17.8, "log10_rate_constant_per_second": {"r²SCAN+rVV10": [6.7, 8.9, 10.3], "rev-vdW-DF2": [8.0, 9.9, 11.1], "optB88-vdW": [5.7, 8.0, 9.6], "HSE06-D3(BJ)": [7.4, 9.4, 10.7], "ωB97M-V": [7.3, 9.3, 10.7], "spread": [2.3, 1.9, 1.5]}}}, "fastest_reaction_by_r²SCAN+rVV10_at_250_C": {"equation": "OH* + CF₃COOH → O₂CCF₃* + H₂O", "sort": "condensation of its O–H with the face's O–H group", "lengths_at_its_top_Å": {"O–H, parting": 1.35, "Si–O, parting": 1.81, "H–O, forming": 1.08, "Si–O, forming": 1.92}, "reaction_energy_with_the_by_product_in_the_gas_eV": {"r²SCAN+rVV10": 0.11, "rev-vdW-DF2": 0.14, "optB88-vdW": 0.03, "HSE06-D3(BJ)": 0.11, "ωB97M-V": 0.08, "spread": "0.11 eV (100%)"}, "the_same_with_the_product_settled_to_a_lower_form_which_the_rates_do_not_use_eV": {"r²SCAN+rVV10": -0.07, "rev-vdW-DF2": -0.05, "optB88-vdW": -0.14, "HSE06-D3(BJ)": -0.09, "ωB97M-V": -0.08, "spread": "0.09 eV"}, "desorption_barrier_of_the_by_product_eV": {"r²SCAN+rVV10": 0.67, "rev-vdW-DF2": 0.6, "optB88-vdW": 0.65, "HSE06-D3(BJ)": 0.63, "ωB97M-V": 0.59, "spread": "0.08 eV (12%)"}, "vibrations": "calculated", "log10_prefactor_per_second_at_250_C": 11.6}, "other_reactions": [{"equation": "CF₃COOH → O₂CCF₃* + H*, opening one of the face's Si–O bonds", "doubts": ["Some of these results are doubtful; see the notes after them."], "notes_on_the_results": {"doubts": ["At 250 °C its product mostly falls back.", "A path with a saddle 0.30 eV lower was passed over, for its poorer product or its other stages.", "Its reaction energy is that of a lower form of the product, to which no way was calculated."]}}]}}, "inhibitor_layers": {"Cu(111)": {"form": "a layer of C₂O₂F₃ from CF₃COOH, held by O–Cu bonds (CF₃COOH → C₂O₂F₃* + ½ H₂)", "molecules_in_the_cell": 9, "molecules_per_nm2": 6.1, "height_Å": 4.6, "bonds_to_the_face": {"O–Cu": {"for_each_molecule": 2.4, "mean_Å": 2.04}}, "share_of_the_face_hidden_from_above": 1.0, "widest_opening_from_above_Å": 0.1, "widest_opening_with_one_missing_Å": 2.9, "energy_of_adding_the_first_eV": {"r²SCAN+rVV10": -0.92, "rev-vdW-DF2": -0.62, "optB88-vdW": -0.74, "spread": "0.30 eV (33%)"}, "loss_by_heat": {"equation": "C₂F₃O₂* → C₂F₃O* + O*", "doubts": ["An acid's layer on a metal may also decompose by C–F scission, which wasn't searched, and so may go far sooner than this.", "Some of these results are doubtful; see the notes after them."], "reaction_energy_eV": {"r²SCAN+rVV10": 1.88, "rev-vdW-DF2": 1.94, "optB88-vdW": 1.96, "spread": "0.08 eV (4%)"}, "vibrations": "calculated and estimated", "log10_rate_of_crossing_its_top_per_molecule_per_second": {"r²SCAN+rVV10": [-13.5, -8.4, -5.0], "rev-vdW-DF2": [-13.5, -8.4, -4.9], "optB88-vdW": [-14.0, -8.8, -5.2], "spread": [0.5, 0.4, 0.3]}, "notes_on_the_results": {"doubts": ["By r²SCAN+rVV10 at 250 °C its product mostly falls back, so its rate of crossing is an upper limit on its decomposing by this path.", "In C₂F₃O₂* → C₂F₃O* + O* nothing was followed to the gas. Its products lie where the path ended, which may be far above their lowest places. So the molecule may decompose nearly as fast as it crosses that top."]}}, "loss_by_H₂O": {"equation": "C₂F₃O₂* + H₂O → CF₃COOH + OH*", "doubts": ["Some of these results are doubtful; see the notes after them."], "reaction_energy_with_the_by_product_in_the_gas_eV": {"r²SCAN+rVV10": 0.69, "rev-vdW-DF2": 0.42, "optB88-vdW": 0.67, "spread": "0.27 eV (39%)"}, "vibrations": "calculated", "log10_rate_per_molecule_per_second": {"r²SCAN+rVV10": [-0.5, 1.1, 2.0], "rev-vdW-DF2": [1.2, 1.3, 1.4], "optB88-vdW": [-0.2, 1.1, 1.6], "spread": [1.7, 0.2, 0.6]}, "notes_on_the_results": {"doubts": ["This is of H₂O's binding. The face has rearranged under the bound molecule, in that 3 of its Cu–O bonds parted. The binding includes that, and no barrier to it was searched for."]}}}, "SiO₂": {"form": "a layer of C₂O₂F₃ from CF₃COOH, held by O–Si bonds, in place of some of the face's OH (CF₃COOH + OH* → C₂O₂F₃* + H₂O)", "molecules_in_the_cell": 5, "molecules_per_nm2": 3.4, "height_Å": 2.2, "bonds_to_the_face": {"O–Si": {"for_each_molecule": 1.0, "mean_Å": 1.66}}, "hydrogen_bonds": {"the face's O–H to its O": {"for_each_molecule": 0.2, "mean_Å": 1.77}}, "share_of_the_face_hidden_from_above": 0.7, "widest_opening_from_above_Å": 3.2, "widest_opening_with_one_missing_Å": 4.5, "face's_protons_left_in_the_cell": {"O–H": 1}, "energy_of_adding_the_first_eV": {"r²SCAN+rVV10": -0.07, "rev-vdW-DF2": -0.05, "optB88-vdW": -0.14, "HSE06-D3(BJ)": -0.09, "ωB97M-V": -0.08, "spread": "0.09 eV"}, "loss_by_heat": {"equation": "C₂F₃O₂* + H* → CF₃COOH", "doubts": ["Some of these results are doubtful; see the notes after them."], "reaction_energy_with_the_by_product_in_the_gas_eV": {"r²SCAN+rVV10": 1.47, "rev-vdW-DF2": 1.15, "optB88-vdW": 1.31, "HSE06-D3(BJ)": 1.39, "ωB97M-V": 1.44, "spread": "0.32 eV (22%)"}, "vibrations": "calculated", "log10_rate_per_molecule_per_second": {"rev-vdW-DF2": [5.5, 7.8, 8.8], "optB88-vdW": [3.5, 6.3, 8.0], "HSE06-D3(BJ)": [2.6, 5.5, 7.2], "ωB97M-V": [2.0, 5.0, 6.7]}, "notes_on_the_results": {"doubts": ["Another proposed path, which might be lower, came to nothing in DFT.", "The step C₂F₃O₂* + H* → CF₃COOH uses up a cell's 1 remaining acidic H, so by itself it can take at most 1 of its 5 molecules, and only thins the layer.", "The layer is crowded, in that its weakest molecule gains 0.3 eV less than a lone one in r²SCAN+rVV10. Any one molecule's loss can relieve that, so a fast loss may only thin the layer."]}}, "loss_by_H₂O": {"equation": "C₂F₃O₂* + H₂O → CF₃COOH + OH*", "doubts": ["Where a top has no imaginary vibration, its softest one is taken as the reaction's.", "Some of these results are doubtful; see the notes after them."], "reaction_energy_with_the_by_product_in_the_gas_eV": {"r²SCAN+rVV10": 0.01, "rev-vdW-DF2": -0.06, "optB88-vdW": 0.14, "HSE06-D3(BJ)": -0.09, "ωB97M-V": 0.06, "spread": "0.23 eV"}, "vibrations": "calculated", "log10_rate_per_molecule_per_second": {"r²SCAN+rVV10": [-1.8, -1.3, -1.0], "rev-vdW-DF2": [-2.2, -1.7, -1.3], "optB88-vdW": [-2.0, -1.5, -1.2], "HSE06-D3(BJ)": [-3.1, -2.4, -1.9], "ωB97M-V": [-3.4, -2.7, -2.2], "spread": [1.6, 1.4, 1.2]}, "notes_on_the_results": {"doubts": ["Its top has no imaginary vibration among the atoms that were moved, so it's very flat, or needs more of the face to move.", "The layer is crowded, in that its weakest molecule gains 0.3 eV less than a lone one in r²SCAN+rVV10. Any one molecule's loss can relieve that, so a fast loss may only thin the layer."]}}}}, "precursor_on_a_full_layer": {"Cu(111)": {"cell": "1.48 nm², with 171 atoms in the slab and its layer, 2×2 k-points and a cutoff of 570 eV", "doubts": ["Some of these results are doubtful; see the notes after them."], "not_searched": ["The clean face's reaction HfCp(NMe₂)₃ → Hf(NMe₂)₃* + C₅H₅* wasn't searched here."], "whole_molecule": {"held_by": "the charge that it has traded with the surface, with no bond or hydrogen bond, going by distances", "shortest_distances_Å": {"its H to an inhibitor's F": 2.41}, "bader_charge_of_the_bound_molecule_e": 0.49, "binding_energy_eV": {"r²SCAN+rVV10": -1.04, "rev-vdW-DF2": -0.99, "optB88-vdW": -1.35, "spread": "0.36 eV (35%)"}, "vibrations": "estimated", "desorption": {"log10_prefactor_per_second_at_250_C": 19.1, "log10_rate_constant_per_second": {"r²SCAN+rVV10": [8.0, 10.2, 11.6], "rev-vdW-DF2": [8.6, 10.7, 12.0], "optB88-vdW": [4.3, 7.2, 9.1], "spread": [4.3, 3.5, 2.9]}}}, "fastest_reaction_by_r²SCAN+rVV10_at_250_C": {"equation": "HfCp(NMe₂)₃ → C₁₁H₂₂HfN₃* + H*, by C–H scission", "doubts": ["Its way in between the inhibitors wasn't followed all the way from the gas, and may have a higher point.", "Some of these results are doubtful; see the notes after them."], "sort": "scission of one of its C–H bonds", "lengths_at_its_top_Å": {"C–H, parting": 1.97}, "vibrations": "estimated", "log10_prefactor_per_second_at_250_C": 12.9, "notes_on_the_results": {"doubts": ["By r²SCAN+rVV10 at 250 °C its H could return within a second, so its rate holds only if that H is carried off.", "Its saddle wasn't followed down to the reactants and the products.", "The search moved inhibitors by up to 2.6 Å across the face, and the energies include that. No barrier to those moves was calculated, so the layer may block more than this shows.", "The search drew one of the face's own Cu atoms 5.6 Å up, and the energies include that. No barrier to that was calculated.", "The search drew one of the face's own Cu atoms 5.7 Å up in the products, and the energies include that. No barrier to that was calculated."]}}, "other_reactions": [{"equation": "[C₂F₃O₂]* + HfCp(NMe₂)₃ → NMe₂* + [C₂F₃O₂]Hf(C₅H₅)(NMe₂)₂*, where the inhibitor's group is in square brackets", "doubts": ["Some of these results are doubtful; see the notes after them."], "notes_on_the_results": {"doubts": ["At 250 °C its product mostly falls back.", "Its saddle wasn't followed down to the reactants and the products.", "The search drew one of the face's own Cu atoms 5.8 Å up, and the energies include that. No barrier to that was calculated.", "The search drew one of the face's own Cu atoms 6.0 Å up in the products, and the energies include that. No barrier to that was calculated.", "The single point of the reaction's top lies 0.15 eV below the run that made its structure, so the two are probably in different electronic states."]}}], "notes_on_the_results": {"doubts": ["The bound precursor is partly or wholly an ion, with no bond to the face or the layer. Such ions repel, so this binding holds only for about one to a cell, and doesn't show that they would fill the sites. No hybrid checked that transfer of charge, which semilocal functionals tend to overstate."]}}}, "precursor_on_a_layer_with_one_molecule_missing": {"Cu(111)": {"cell": "1.48 nm², with 164 atoms in the slab and its layer, 2×2 k-points and a cutoff of 570 eV", "doubts": ["Some of these results are doubtful; see the notes after them."], "not_searched": ["The clean face's reaction HfCp(NMe₂)₃ → Hf(NMe₂)₃* + C₅H₅* wasn't searched here."], "whole_molecule": {"held_by": "the charge that it has traded with the surface, with no bond or hydrogen bond, going by distances", "shortest_distances_Å": {"its H to an inhibitor's F": 2.47}, "bader_charge_of_the_bound_molecule_e": 0.49, "binding_energy_eV": {"r²SCAN+rVV10": -0.94, "rev-vdW-DF2": -0.95, "optB88-vdW": -1.31, "spread": "0.37 eV (39%)"}, "vibrations": "estimated", "desorption": {"log10_prefactor_per_second_at_250_C": 19.1, "log10_rate_constant_per_second": {"r²SCAN+rVV10": [9.3, 11.2, 12.4], "rev-vdW-DF2": [9.1, 11.1, 12.3], "optB88-vdW": [4.9, 7.6, 9.4], "spread": [4.4, 3.6, 3.0]}}}, "fastest_reaction_by_r²SCAN+rVV10_at_250_C": {"equation": "HfCp(NMe₂)₃ → C₁₁H₂₂HfN₃* + H*, by C–H scission", "doubts": ["Some of these results are doubtful; see the notes after them."], "sort": "scission of one of its C–H bonds", "lengths_at_its_top_Å": {"C–H, parting": 1.66}, "reaction_energy_eV": {"r²SCAN+rVV10": -1.54, "rev-vdW-DF2": -1.36, "optB88-vdW": -1.83, "spread": "0.47 eV (31%)"}, "vibrations": "estimated", "log10_prefactor_per_second_at_250_C": 11.2, "notes_on_the_results": {"doubts": ["Its saddle wasn't followed down to the reactants and the products.", "Its product has a HfC₁₁H₂₂N₃ with no bond to the face or the layer. Whether that would stay wasn't calculated.", "The search moved inhibitors by up to 2.6 Å across the face, and the energies include that. No barrier to those moves was calculated, so the layer may block more than this shows."]}}, "notes_on_the_results": {"doubts": ["The bound precursor is partly or wholly an ion, with no bond to the face or the layer. Such ions repel, so this binding holds only for about one to a cell, and doesn't show that they would fill the sites. No hybrid checked that transfer of charge, which semilocal functionals tend to overstate."]}}, "SiO₂": {"note": "These take the layer as given, though r²SCAN+rVV10 doesn't show it to stay at 150 or 250 or 350 °C.", "cell": "1.45 nm², with 121 atoms in the slab and its layer, 1×1 k-points and a cutoff of 570 eV", "not_searched": ["The clean face's reaction O–H* + HfCp(NMe₂)₃ → O–Hf(NMe₂)₃* + CpH wasn't searched here."], "whole_molecule": {"held_by": "no bond or hydrogen bond, going by distances", "shortest_distances_Å": {"its H to an inhibitor's F": 2.41}, "height_of_its_Hf_above_the_undisturbed_layer's_highest_heavy_atom_Å": -0.1, "bader_charge_of_the_bound_molecule_e": 0.06, "binding_energy_eV": {"r²SCAN+rVV10": -0.8, "rev-vdW-DF2": -0.66, "optB88-vdW": -1.1, "HSE06-D3(BJ)": -0.77, "ωB97M-V": -0.89, "spread": "0.44 eV (55%)"}, "vibrations": "estimated", "desorption": {"log10_prefactor_per_second_at_250_C": 19.1, "log10_rate_constant_per_second": {"r²SCAN+rVV10": [10.9, 12.5, "at once"], "rev-vdW-DF2": [12.6, "at once", "at once"], "optB88-vdW": [7.4, 9.6, 11.1], "HSE06-D3(BJ)": [11.2, 12.7, "at once"], "ωB97M-V": [9.8, 11.6, 12.8], "spread": [5.2, null, null]}}}, "fastest_reaction_by_r²SCAN+rVV10_at_250_C": {"equation": "O–H* + HfCp(NMe₂)₃ → O–Hf(C₅H₅)(NMe₂)₂* + HNMe₂", "sort": "exchange of its NMe₂ with the face's O–H", "lengths_at_its_top_Å": {"O–H, parting": 1.18, "H–N, forming": 1.33, "Hf–O, forming": 3.72}, "reaction_energy_with_the_by_product_in_the_gas_eV": {"r²SCAN+rVV10": -0.98, "rev-vdW-DF2": -0.75, "optB88-vdW": -1.19, "HSE06-D3(BJ)": -0.89, "ωB97M-V": -1.11, "spread": "0.44 eV (45%)"}, "desorption_barrier_of_the_by_product_eV": {"r²SCAN+rVV10": 0.3, "rev-vdW-DF2": 0.17, "optB88-vdW": 0.31, "HSE06-D3(BJ)": 0.11, "ωB97M-V": 0.36, "spread": "0.25 eV (83%)"}, "vibrations": "calculated and estimated", "log10_prefactor_per_second_at_250_C": 11.6}, "other_reactions": [{"equation": "[C₂F₃O₂]* + HfCp(NMe₂)₃ → NMe₂* + [C₂F₃O₂]Hf(C₅H₅)(NMe₂)₂, where the inhibitor's group is in square brackets", "r²SCAN+rVV10": {"reaction_energy_with_the_by_product_in_the_gas_eV": -0.82}}]}}, "comparison": {"about": "These are calculated steps on ideal slabs, and no forecast of whether or where a film grows, even where the methods agree. A rule that we built on such steps called 22 of 50 published cases of selective deposition rightly (44%), where always saying “no selectivity” gets 25. What follows comes from the same states as the rates above. The precursor's uptake is how often an empty site gains it for at least a second. Where the bound molecule stays that long, every collision is assumed to count, less any that a calculated saddle before that state turns back. Otherwise it's the collisions times the chance of its likeliest reaction that leaves its central atom there. It has a range where a product can fall back or carry that atom off, or where the whole molecule, if it ignored its neighbours, would fill most sites but leaves within a second, as the further step that uses that state up takes a second or no time. Where r²SCAN+rVV10 has a by-product leave within that second, its calculated exit is the further step, and gives no range. By our own criterion the inhibitor stays where a lone molecule takes the layer's form within 100 s at 100 Pa, and then can't return to the gas within a second. A form that loses an H to a metal, or an acidic one to a bare metallic nitride's N or a metal's adsorbed O (whose hop to the metal is assumed), stays instead unless it's over 0.2 eV uphill in free energy, with that H adsorbed or gone as H₂ at 0.1 Pa, and always where we lack the H's energy. The layer is then taken to be complete, unless heat removes one of its molecules, or takes one over the top of a scission on a metal (other than a β hydrogen's), within a second, which may only thin it, and the precursor then has no rate. Nor has it where a form that wouldn't last crosses such a top, or loses one of two fragments other than H, sooner than it returns to the gas. Otherwise, where no form stays the surface is taken to be clean, though a few molecules may still break there, and where only another form does, whose layer wasn't calculated, the precursor has no rate. A layer is full by our own cut-off on what a further molecule gains, and a missing molecule's site is as it was before the inhibitor came. Further bonds, cross-links and reactions of a molecule's leftover ligands are left out, and only a few sorts of loss were searched. A form that has given off a by-product is assumed not to return, though on a hydroxylated oxide it might, by taking a neighbouring OH's proton.", "the_inhibitor's_fate": {"Cu(111)": {"note": "These leave out a possible way of decomposing, which wasn't searched.", "r²SCAN+rVV10": ["stays", "stays", "stays"], "rev-vdW-DF2": ["stays", "stays but may not fill its layer", "stays but may not fill its layer"], "optB88-vdW": ["stays", "stays", "stays"]}, "SiO₂": {"r²SCAN+rVV10": ["reacts too slowly to stay", "reacts too slowly to stay", "is thinned by heat"], "rev-vdW-DF2": ["reacts too slowly to stay", "reacts too slowly to stay", "reacts too slowly to stay"], "optB88-vdW": ["reacts too slowly to stay", "is thinned by heat", "is thinned by heat"], "HSE06-D3(BJ)": ["reacts too slowly to stay", "reacts too slowly to stay", "reacts too slowly to stay"], "ωB97M-V": ["reacts too slowly to stay", "reacts too slowly to stay", "reacts too slowly to stay"]}}, "log10_of_the_precursor's_uptake_on_Cu(111)_over_that_on_SiO₂": {"without the inhibitor": {"r²SCAN+rVV10": [0.0, -0.1, -0.8], "rev-vdW-DF2": [-1.6, -2.5, -3.1], "optB88-vdW": [-0.1, -0.8, -1.6], "spread": [1.6, 2.4, 2.3]}}, "at_250_C": {"the inhibitor": "By r²SCAN+rVV10, on Cu(111) the inhibitor stays, and on SiO₂ it reacts too slowly to stay. On Cu(111) the layer's form lasts only if the H that it loses is carried off. On Cu(111) H₂O removes a better-held molecule of the layer in about 10^-1 s (C₂F₃O₂* + H₂O → CF₃COOH + OH*, +0.7 eV). What that leaves can differ from the calculated gap. On Cu(111) the layer may decompose far sooner than calculated, by a scission that wasn't searched. On SiO₂ the inhibitor would react in about 10^2.0 s, so a longer dose or a slightly lower barrier would leave some of it. By optB88-vdW, on SiO₂ it is thinned by heat.", "without the inhibitor": "By r²SCAN+rVV10, on Cu(111) the precursor is taken up by reacting (HfCp(NMe₂)₃ → C₁₁H₂₂HfN₃* + H*, by C–H scission), at about 10^4 s⁻¹. On Cu(111) that holds only if the H that it loses doesn't return, which is unlikely unless it reacts further, as the step is uphill in free energy even with that H gone as H₂. On SiO₂ the precursor is taken up by reacting (O–H* + HfCp(NMe₂)₃ → O–Hf(C₅H₅)(NMe₂)₂* + HNMe₂), at about 10^4 s⁻¹. Its calculated uptake is within tenfold on the two by r²SCAN+rVV10 and optB88-vdW, but at least tenfold faster on SiO₂ by rev-vdW-DF2. It's over 1 s⁻¹ on both by all 3 methods."}}, "run_times": {"about": "Measured hours of all the calculations that this pair draws on, most of which other records share. A card is a GPU.", "programs": ["dft", "dft", "PET-MAD-S 1.6.0", "dft-python", "simple-dftd3 1.7"], "r²SCAN+rVV10": {"core_hours": 3223.12, "card_hours": 0.39}, "rev-vdW-DF2": {"core_hours": 412.67}, "optB88-vdW": {"core_hours": 355.74}, "HSE06-D3(BJ)": {"core_hours": 83.69, "card_hours": 0.13}, "ωB97M-V": {"core_hours": 215.67, "card_hours": 0.24}, "searches, and other runs": {"core_hours": 1391.22, "card_hours": 0.37}}}